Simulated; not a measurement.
{"series": "Ions by the loss of H from GeH₄₋ₙClₙ, in the gas", "what_changes": "the number of H ligands that Cl replaces, n", "about": "These values are gathered from the members' own records, and the series may have further members that aren't given here. A pair of members is compared in the methods that have both. The methods disagree on it if two put it in opposite orders, each by more than any stated margin, and it's otherwise too close to tell if one is within that margin. Signs are counted likewise. A percentage is null where the mean size is within the margin. Agreement between methods doesn't show that they're right.", "quantities": [{"quantity": "the threshold at 0 K of dissociative attachment, with the electron on what is lost, in eV", "methods_and_checks": ["A threshold is the least energy that an electron has to bring for the parts at rest, with no barrier or resonance calculated, and a negative one means that the step gives out energy. Single points in PySCF, in a triple-zeta basis with diffuse functions (quadruple zeta for CCSD(T)), on ωB97X-D3(BJ) structures, with a shared spin–orbit shift and, unless the value is vertical, zero-point energy. A member may never have been made. Each ion has the lowest form that any start reached. Other isomers weren't searched for, and may lie lower. Thresholds of attachment aren't checked against measurements."], "members": [{"member": "e⁻ + GeH4 → GeH3 + H⁻", "ωB97M-V": 2.79, "PBE0-D3(BJ)": 2.88, "r²SCAN-D4": 2.8, "B2GP-PLYP-D3(BJ)": 3.01, "CCSD(T)": 2.88}, {"member": "e⁻ + GeH3Cl → GeH2Cl + H⁻", "ωB97M-V": 2.72, "PBE0-D3(BJ)": 2.79, "r²SCAN-D4": 2.7, "B2GP-PLYP-D3(BJ)": 2.94, "CCSD(T)": 2.84}, {"member": "e⁻ + GeH2Cl2 → GeHCl2 + H⁻", "ωB97M-V": 2.61, "PBE0-D3(BJ)": 2.68, "r²SCAN-D4": 2.58, "B2GP-PLYP-D3(BJ)": 2.84, "CCSD(T)": 2.76}], "agreement": {"margin": 0.05, "all methods": {"on_each_member's_sign": {"agree": 3, "disagree": 0}, "on_each_pair's_order": {"agree": 2, "disagree": 0, "too_close_to_tell": 1}}, "PBE0-D3(BJ) against ωB97M-V": {"on_each_member's_sign": {"agree": 3, "disagree": 0}, "on_each_pair's_order": {"agree": 3, "disagree": 0}, "mean_difference": 0.0767, "mean_absolute_difference_as_percent_of_the_mean_size": 2.8, "mean_absolute_difference_in_changes_between_members_as_percent_of_their_mean_size": 11.1}, "r²SCAN-D4 against ωB97M-V": {"on_each_member's_sign": {"agree": 3, "disagree": 0}, "on_each_pair's_order": {"agree": 3, "disagree": 0}, "mean_difference": -0.0133, "mean_absolute_difference_as_percent_of_the_mean_size": 0.7, "mean_absolute_difference_in_changes_between_members_as_percent_of_their_mean_size": 22.2}, "B2GP-PLYP-D3(BJ) against ωB97M-V": {"on_each_member's_sign": {"agree": 3, "disagree": 0}, "on_each_pair's_order": {"agree": 3, "disagree": 0}, "mean_difference": 0.223, "mean_absolute_difference_as_percent_of_the_mean_size": 8.3, "mean_absolute_difference_in_changes_between_members_as_percent_of_their_mean_size": 5.6}, "CCSD(T) against ωB97M-V": {"on_each_member's_sign": {"agree": 3, "disagree": 0}, "on_each_pair's_order": {"agree": 2, "disagree": 0, "too_close_to_tell": 1}, "mean_difference": 0.12, "mean_absolute_difference_as_percent_of_the_mean_size": 4.4, "mean_absolute_difference_in_changes_between_members_as_percent_of_their_mean_size": 33.3}}}, {"quantity": "the threshold at 0 K of dissociative ionisation, in eV", "methods_and_checks": ["A threshold is the least energy that an electron has to bring for the parts at rest, with no barrier or resonance calculated, and a negative one means that the step gives out energy. Single points in PySCF, in a triple-zeta basis with diffuse functions (quadruple zeta for CCSD(T)), on ωB97X-D3(BJ) structures, with a shared spin–orbit shift and, unless the value is vertical, zero-point energy. A member may never have been made. Each ion has the lowest form that any start reached. Other isomers weren't searched for, and may lie lower. The check that follows covers only the members that are marked as within it. On 16 measured thresholds of dissociative ionisation (of halomethanes, three hydrides and three carbonyls), ωB97M-V is off by a mean of 0.25 eV (2.1%), which passes the limit of 3% that was set beforehand, as do its trends."], "members": [{"member": "e⁻ + GeH4 → GeH3⁺ + H + 2 e⁻", "ωB97M-V": 11.45, "PBE0-D3(BJ)": 11.47, "r²SCAN-D4": 11.63, "B2GP-PLYP-D3(BJ)": 11.42, "CCSD(T)": 11.58}, {"member": "e⁻ + GeH3Cl → GeH2Cl⁺ + H + 2 e⁻", "ωB97M-V": 11.42, "PBE0-D3(BJ)": 11.39, "r²SCAN-D4": 11.49, "B2GP-PLYP-D3(BJ)": 11.39, "CCSD(T)": 11.53}, {"member": "e⁻ + GeH2Cl2 → GeHCl2⁺ + H + 2 e⁻", "ωB97M-V": 11.54, "PBE0-D3(BJ)": 11.48, "r²SCAN-D4": 11.54, "B2GP-PLYP-D3(BJ)": 11.5, "CCSD(T)": 11.62}], "agreement": {"margin": 0.05, "all methods": {"on_each_member's_sign": {"agree": 3, "disagree": 0}, "on_each_pair's_order": {"agree": 0, "disagree": 1, "too_close_to_tell": 2}}, "PBE0-D3(BJ) against ωB97M-V": {"on_each_member's_sign": {"agree": 3, "disagree": 0}, "on_each_pair's_order": {"agree": 1, "disagree": 0, "too_close_to_tell": 2}, "mean_difference": -0.0233, "mean_absolute_difference_as_percent_of_the_mean_size": 0.3, "mean_absolute_difference_in_changes_between_members_as_percent_of_their_mean_size": 66.7}, "r²SCAN-D4 against ωB97M-V": {"on_each_member's_sign": {"agree": 3, "disagree": 0}, "on_each_pair's_order": {"agree": 0, "disagree": 1, "too_close_to_tell": 2}, "mean_difference": 0.0833, "mean_absolute_difference_as_percent_of_the_mean_size": 0.7, "mean_absolute_difference_in_changes_between_members_as_percent_of_their_mean_size": 150.0}, "B2GP-PLYP-D3(BJ) against ωB97M-V": {"on_each_member's_sign": {"agree": 3, "disagree": 0}, "on_each_pair's_order": {"agree": 2, "disagree": 0, "too_close_to_tell": 1}, "mean_difference": -0.0333, "mean_absolute_difference_as_percent_of_the_mean_size": 0.3, "mean_absolute_difference_in_changes_between_members_as_percent_of_their_mean_size": 8.3}, "CCSD(T) against ωB97M-V": {"on_each_member's_sign": {"agree": 3, "disagree": 0}, "on_each_pair's_order": {"agree": 1, "disagree": 0, "too_close_to_tell": 2}, "mean_difference": 0.107, "mean_absolute_difference_as_percent_of_the_mean_size": 0.9, "mean_absolute_difference_in_changes_between_members_as_percent_of_their_mean_size": 41.7}}}, {"quantity": "the threshold at 0 K of dissociative attachment, with the electron on what remains, in eV", "methods_and_checks": ["A threshold is the least energy that an electron has to bring for the parts at rest, with no barrier or resonance calculated, and a negative one means that the step gives out energy. Single points in PySCF, in a triple-zeta basis with diffuse functions (quadruple zeta for CCSD(T)), on ωB97X-D3(BJ) structures, with a shared spin–orbit shift and, unless the value is vertical, zero-point energy. A member may never have been made. Each ion has the lowest form that any start reached. Other isomers weren't searched for, and may lie lower. Thresholds of attachment aren't checked against measurements."], "members": [{"member": "e⁻ + GeH4 → GeH3⁻ + H", "ωB97M-V": 1.92, "PBE0-D3(BJ)": 1.88, "r²SCAN-D4": 1.9, "B2GP-PLYP-D3(BJ)": 2.0, "CCSD(T)": 2.0}, {"member": "e⁻ + GeH3Cl → GeH2Cl⁻ + H", "ωB97M-V": 1.14, "PBE0-D3(BJ)": 1.14, "r²SCAN-D4": 1.15, "B2GP-PLYP-D3(BJ)": 1.21, "CCSD(T)": 1.24}, {"member": "e⁻ + GeH2Cl2 → GeHCl2⁻ + H", "ωB97M-V": 0.33, "PBE0-D3(BJ)": 0.34, "r²SCAN-D4": 0.36, "B2GP-PLYP-D3(BJ)": 0.38, "CCSD(T)": 0.45}], "agreement": {"margin": 0.05, "all methods": {"on_each_member's_sign": {"agree": 3, "disagree": 0}, "on_each_pair's_order": {"agree": 3, "disagree": 0}}, "PBE0-D3(BJ) against ωB97M-V": {"on_each_member's_sign": {"agree": 3, "disagree": 0}, "on_each_pair's_order": {"agree": 3, "disagree": 0}, "mean_difference": -0.01, "mean_absolute_difference_as_percent_of_the_mean_size": 1.5, "mean_absolute_difference_in_changes_between_members_as_percent_of_their_mean_size": 3.1}, "r²SCAN-D4 against ωB97M-V": {"on_each_member's_sign": {"agree": 3, "disagree": 0}, "on_each_pair's_order": {"agree": 3, "disagree": 0}, "mean_difference": 0.00667, "mean_absolute_difference_as_percent_of_the_mean_size": 1.8, "mean_absolute_difference_in_changes_between_members_as_percent_of_their_mean_size": 3.1}, "B2GP-PLYP-D3(BJ) against ωB97M-V": {"on_each_member's_sign": {"agree": 3, "disagree": 0}, "on_each_pair's_order": {"agree": 3, "disagree": 0}, "mean_difference": 0.0667, "mean_absolute_difference_as_percent_of_the_mean_size": 5.9, "mean_absolute_difference_in_changes_between_members_as_percent_of_their_mean_size": 1.9}, "CCSD(T) against ωB97M-V": {"on_each_member's_sign": {"agree": 3, "disagree": 0}, "on_each_pair's_order": {"agree": 3, "disagree": 0}, "mean_difference": 0.1, "mean_absolute_difference_as_percent_of_the_mean_size": 8.8, "mean_absolute_difference_in_changes_between_members_as_percent_of_their_mean_size": 2.5}}}]}